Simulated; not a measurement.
{"formula": "Rb3K4AgBr8", "space_group": "C2/m", "property": "band gap", "method": {"name": "HSE06, without phonons or spin–orbit coupling, but for the values that name the coupling", "program": "dft"}, "notes": ["Whether the gap is direct is left open, since the calculated cell is nearly 4 copies of a smaller one, whose bands it folds together."], "structure": {"cell": {"a": 16.053, "b": 9.276, "c": 9.232, "beta": 124.9}, "sites": [["Rb", "2a", 0, 0, 0], ["Rb", "4e", 0.25, 0.25, 0], ["K", "2c", 0, 0, 0.5], ["K", "2d", 0, 0.5, 0.5], ["K", "4f", 0.25, 0.25, 0.5], ["Ag", "2b", 0, 0.5, 0], ["Br", "4i", 0.2508, 0, 0.742], ["Br", "4i", 0.2547, 0, 0.2641], ["Br", "8j", 0.0042, 0.2765, 0.2359]], "relaxed_in": "r²SCAN+rVV10", "starting_structure": "a calculated one from the Alexandria database"}, "values": {"band_gap_eV": 4.22, "gap_type": null, "least_direct_gap_eV": null, "band_gap_with_spin_orbit_eV": 4.19}, "ground_state": {"method": "r²SCAN+rVV10", "program": "dft", "energy_above_hull_meV_per_atom": 44, "band_gap_eV": 3.37, "magnetic_order": "none"}, "notes_on_the_results": {"notes": ["The gap with spin–orbit coupling is HSE06's, less the 0.03 eV that the coupling takes from the gap in r²SCAN on this structure."], "on_the_method": {"known_error": "In our tests on ten ionic halides to which it gave 4 to 6 eV, HSE06 was 1.1 to 2.6 eV narrower than the measured band gap."}}, "run_times": {"this_property": ["HSE06 single point (16 atoms, 2×2×2 k-mesh): 26 s on 16 vCPUs (Intel Xeon).", "r²SCAN single point (16 atoms, 16 k-points): 21 s on 4 vCPUs (Intel Xeon).", "r²SCAN single point (16 atoms, 4×4×4 k-mesh): 12 s on 16 vCPUs (Intel Xeon).", "r²SCAN single point with band energies, 2 runs (16 atoms, 16 k-points): 9 s (bands at 20 k-points) and 16 s (bands at 68 k-points) on 16 vCPUs (Intel Xeon).", "r²SCAN+SOC single point with band energies (16 atoms, 16 k-points, with a search for the band edges over many further k-points): 30 s on 16 vCPUs (Intel Xeon).", "Together these used 26 vCPU-minutes.", "Of these, the runs added for a study of the band edges with spin–orbit coupling (methods run: r²SCAN, r²SCAN+SOC) used 19 vCPU-minutes.", "A calculation may also rest on runs that weren't added for it."]}}